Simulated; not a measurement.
{"formula": "AgPd(SO4)2", "space_group": "C2/m", "property": "band gap", "method": {"name": "HSE06, without phonons or spin–orbit coupling", "program": "dft", "known_error": "In our one test on a magnet of a 4d or 5d metal HSE06's gap was about 2 eV wider than the measured one, and in 44 magnetic insulators of 3d metals it missed by 0.7 eV on average."}, "notes": ["Whether the gap is direct is judged in the zone of the magnetic cell, which is twice as large as the crystal's primitive cell and folds its bands.", "The remaining notes are on the crystal's structure and ground state.", "r²SCAN can choose the wrong magnetic order, or give one to a crystal that really has none."], "caution": "Some of these results are doubtful; see the notes after them.", "structure": {"cell": {"a": 8.281, "b": 5.158, "c": 7.241, "beta": 88.09}, "sites": [["Ag", "2a", 0, 0, 0], ["Pd", "2c", 0, 0, 0.5], ["S", "4i", 0.3614, 0, 0.7185], ["O", "4i", 0.2643, 0, 0.5548], ["O", "4i", 0.2767, 0, 0.8966], ["O", "8j", 0.0286, 0.2629, 0.2872]], "relaxed_in": "r²SCAN", "starting_structure": "a calculated one, made by putting other elements into a structure from the Materials Project or the Crystallography Open Database and relaxing it with the learned potential PET-OMat"}, "values": {"band_gap_eV": 1.23, "gap_type": "indirect", "least_direct_gap_eV": 1.31, "sizes_of_the_largest_moments_within_atomic_spheres_μB": {"Pd": 0.67}}, "ground_state": {"method": "r²SCAN", "program": "dft", "energy_above_hull_meV_per_atom": 0, "band_gap_eV": 0.35, "magnetic_order": "antiferromagnetic"}, "notes_on_the_results": {"notes": ["HSE06 can hold up moments and open a false gap in a compound of a 4d or 5d metal that is really a metal, as many ruthenates and molybdates are."]}, "run_times": {"this_property": ["HSE06 single point with band energies (24 atoms, 36 k-points, bands at 5 k-points, spin-polarised): 88 s on 16 vCPUs (AMD EPYC)."]}}